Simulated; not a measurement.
{"formula": "CsBaCoF6", "space_group": "Imma", "property": "magnetic ordering temperature, exchange couplings and magnons", "method": {"name": "r²SCAN+U (U = 2.3 eV on Co) fit to collinear orders' energies, with a classical Monte Carlo", "program": "The DFT code and UppASD 6.0.2", "known_error": "On oxides and fluorides with a U it was mostly too low, and came within a quarter of the measured ordering temperature for 7 of 9 in our first test but only 1 of 11 in a second, where it gave 0.1 to 2 times the measured one, and it was far too high for a ferromagnetic iodide."}, "notes": ["These values belong to the calculated collinear order, which may well not be the real one, and another order would have others.", "The couplings are from the energies of collinear orders, with the relaxed crystal held. 13 runs were made, in cells of up to 36 atoms. The k-meshes have 16 to 27 points.", "The magnons are from linear spin-wave theory without anisotropy.", "The Curie–Weiss temperature is much rougher than an ordering temperature, and can have the wrong sign where couplings compete.", "A coupling's neighbours are the number of such pairs that an atom of its first site has, on average.", "With the same couplings, quantum spins S would have mean-field and Curie–Weiss temperatures (S + 1)/S times as large as these classical ones.", "With a U the couplings and magnons may still be too strong. Classical spins order too low, which can hide that in the temperature.", "The remaining notes are on the crystal's structure and ground state.", "In our tests on five chlorides and bromides, the gap in r²SCAN with a U was up to 1.5 eV too narrow. We have tested no fluoride, whose gap may be several eV too narrow.", "r²SCAN+U can choose the wrong magnetic order, or give one to a crystal that really has none."], "structure": {"cell": {"a": 7.628, "b": 8.501, "c": 10.402}, "sites": [["Cs", "4e", 0, 0.25, 0.5925], ["Ba", "4a", 0, 0, 0], ["Co", "4c", 0.25, 0.25, 0.25], ["F", "4e", 0, 0.25, 0.1865], ["F", "4e", 0, 0.25, 0.8716], ["F", "16j", 0.21, 0.0903, 0.3727]], "relaxed_in": "r²SCAN+U (U = 2.3 eV on Co)", "starting_structure": "a calculated one from the Alexandria database"}, "values": {"neel_temperature_K": 24, "mean_field_temperature_K": 94, "curie_weiss_temperature_K": -94, "model_keeps_the_order": true, "magnon_bandwidth_meV": 12, "fastest_magnon_speed_km_per_s": 6.9, "slowest_magnon_speed_km_per_s": 1.5, "mean_spins_with_what_they_induce_μB": {"Co": 4.0}, "chief_couplings": [{"pair": "Co–Co", "distance_Å": 3.81, "neighbours": 2, "spins": "opposed", "J_meV": -11.7}, {"pair": "Co–Co", "distance_Å": 6.72, "neighbours": 4, "spins": "opposed", "J_meV": -0.24}, {"pair": "Co–Co", "distance_Å": 7.63, "neighbours": 2, "spins": "parallel", "J_meV": 0.02}, {"pair": "Co–Co", "distance_Å": 7.72, "neighbours": 4, "spins": "parallel", "J_meV": -0.01}]}, "ground_state": {"method": "r²SCAN+U", "program": "dft", "energy_above_hull_meV_per_atom": 31, "magnetic_order": "antiferromagnetic"}, "notes_on_the_results": {"notes": ["They are fitted to E = −Σ J e·e over pairs of unit vectors, so a positive J favours parallel spins. There are 5 couplings, out to 7.7 Å, which take in those of longer bonds. Of the couplings, 1 is too small to tell from none, and taken as none. The fit misses the energies by 0.01 meV per spin, where those energies span 24 meV per spin.", "All of one atom's couplings add up to: Co +24.3 meV. In such a sum each counts as positive where it favours this order. In the model, parallel spins lie 24 meV per spin above this order, with the structure held.", "In the model this order is stable against every small turn, so no spiral, canting or other order lies lower."]}, "run_times": {"this_property": ["r²SCAN+U single point, 2 runs (18 atoms, 3×3×3 k-mesh, spin-polarised): 17 to 18 s each on 4 vCPUs (AMD EPYC).", "r²SCAN+U single point, 11 runs (36 atoms, spin-polarised): from 15 s (16 k-points) to 33 s (18 k-points) on 16 vCPUs, summing to 3.9 min.", "UppASD, classical Heisenberg Monte Carlo temperature scan with the model's ground state and spin waves (2 spins and 12 couplings per cell, supercells of some thousands of spins): 22 s on 16 vCPUs (AMD EPYC).", "Together these used 71 vCPU-minutes."]}}